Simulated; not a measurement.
{"formula": "La2Pt6GaB", "space_group": "I4mm", "property": "orbital make-up of the electronic states", "method": {"name": "r²SCAN, with Löwdin's projections of the states", "program": "our DFT code", "known_error": "In our tests on 61 crystals, our DFT code and VASP agreed within 0.05 eV on a centre and 1 point on a share nine times in ten, but another choice of orbitals often changes a share by 10 to 60% of itself, and typically moves a centre by 0.1 eV, or by 0.3 for an early metal's d and 0.7 for a metal's p."}, "notes": ["Our DFT code projects the states on free atoms' orbitals, made orthogonal by Löwdin's method, and our own script averages over energy, so counts and shares are approximate.", "A shell's centre is the mean energy of the middle 80% of its filled states, over all its element's atoms, and its marks are the means around their 10% and 90% points. Its count includes its share of the bonds, so a formally empty shell has one too.", "Energies are from the Fermi level, and states are counted down to −12 eV, or −17 for La 5d, Ga 4s, Ga 4p and B 2p. A shell may have gaps between its marks, so its centre is a mean and needn't be a level. Weight in a distant band can pull a mark far out, and the centre too.", "Densities of states are of both spins, and are converged to about 5%, except beside narrow peaks and in dips. Those at the Fermi level are averaged over about 0.1 eV, so beside a steep edge they take in its tail.", "The rest of the states lies in shells that aren't named, such as most elements' outer s, or in no orbital, as between the atoms. Most metals' empty p shells aren't projected on, so their neighbours' counts and shares take in part of that weight.", "The d shell of La is wide enough to take in part of the neighbours' states, so its weight in the filled states and at the Fermi level can be too high.", "The f shell of La is empty in the free atom, so its count is mixed in from other states, and its weight in the filled states and at the Fermi level depends much on the projection.", "These states are calculated without spin–orbit coupling, which would split Pt 5d."], "values": {"filled_shells": {"La 5d": {"electrons_per_atom": 2.0, "centre_eV": -3.56, "lower_mark_eV": -6.5, "upper_mark_eV": -1.0}, "La 4f": {"electrons_per_atom": 0.2, "centre_eV": -2.56, "lower_mark_eV": -4.9, "upper_mark_eV": -0.7}, "Pt 5d": {"electrons_per_atom": 8.9, "centre_eV": -3.56, "lower_mark_eV": -5.6, "upper_mark_eV": -1.8}, "Ga 4s": {"electrons_per_atom": 1.1, "centre_eV": -7.74, "lower_mark_eV": -9.2, "upper_mark_eV": -3.2}, "Ga 4p": {"electrons_per_atom": 2.3, "centre_eV": -3.74, "lower_mark_eV": -6.4, "upper_mark_eV": -1.0}, "B 2p": {"electrons_per_atom": 2.4, "centre_eV": -4.57, "lower_mark_eV": -6.7, "upper_mark_eV": -1.2}}, "states_at_the_fermi_level_per_eV_per_atom": 0.15, "mean_states_per_eV_per_atom_in_ranges_from_the_fermi_level": {"−1.5 to 0 eV": 0.34, "−0.3 to 0 eV": 0.13, "0 to 0.3 eV": 0.21, "0 to 1.5 eV": 0.52}, "shares_at_the_fermi_level_percent": {"La 5d": 28, "Pt 5d": 25, "B 2p": 9, "Ga 4p": 6, "La 4f": 3, "Ga 4s": 1, "the rest": 28}, "states_at_the_fermi_level_per_eV_per_atom_of_its_element": {"La 5d": 0.21, "La 4f": 0.025, "Pt 5d": 0.061, "Ga 4s": 0.019, "Ga 4p": 0.093, "B 2p": 0.13}}, "structure": {"cell": {"a": 5.861, "c": 10.635}, "sites": [["La", "4b", 0, 0.5, 0], ["Pt", "2a", 0, 0, 0.054], ["Pt", "2a", 0, 0, 0.5704], ["Pt", "8c", 0.2366, 0.2366, 0.7498], ["Ga", "2a", 0, 0, 0.3496], ["B", "2a", 0, 0, 0.8529]], "relaxed_in": "r²SCAN", "starting_structure": "a calculated one from the Alexandria database"}, "ground_state": {"method": "r²SCAN", "program": "our DFT code", "energy_above_hull_meV_per_atom": 37, "magnetic_order": "none"}, "notes_on_the_results": {"notes": ["Within 1.5 eV of the Fermi level the density of states, per eV and atom and averaged over about 0.1 eV, is highest (0.81) at +1.20 eV. Within 1.5 eV of the Fermi level it is lowest (0.13) at −0.15 eV."]}, "run_times": {"this_property": ["Our DFT code, r²SCAN single point with density of states (10 atoms, 7×7×7 k-mesh, 13×13×13 k-mesh for the density of states): 43 s on 16 vCPUs (AMD EPYC)."]}}